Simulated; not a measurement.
{"formula": "VFe6Si", "space_group": "P4/mmm", "property": "optical response and colour of a metal", "method": {"name": "r²SCAN", "program": "dft", "known_error": "In our tests on 21 metals, its reflectance near 633 nm missed the measured one by 4 percentage points in the median, but by 19 to 28 in copper, TiN and AuAl₂, and in an earlier test by 38 in VN."}, "notes": ["The spectrum is that of independent particles, without local fields or spin–orbit coupling. The free electrons' damping isn't calculated, but taken as 0.1 eV. The transitions between bands are smeared by 0.1 eV, and their lifetimes, which would smooth peaks and dips, are left out.", "A reflectance is a flat surface's at normal incidence, and the colour is that of its mirror reflection in daylight. They and ε are means over polarisations. The film is free-standing and has that mean ε, and the sunlight is AM1.5G. The sphere is far smaller than the wavelength, and a value for a range is a mean over photon energy.", "These are the figures of the magnetic order that is given, and can change much with that order. The plasma energy and colour can be far off if the moments are false.", "The lowest plasmon is taken as the first energy at which ε₁ rises through zero with an ε₂ under 2, or under 5 if that zero is sharp. The strongest peak of energy loss can lie far higher. Over 8 eV ε₁ often grazes zero, so the plasmon can be many eV wide, and another zero could have counted. Its energy hasn't been tested against measurement.", "The remaining notes are on the crystal's structure and ground state.", "r²SCAN puts the magnetic metals Cr, Fe and Co too low in energy beside many of their compounds, so one that has been made can seem unstable, most of all where that element is among its competing phases.", "r²SCAN can give a metal moments that are too large, or that the real one lacks, and can choose the wrong order."], "values": {"unscreened_plasma_energy_of_free_electrons_eV": 4.05, "least_unscreened_plasma_energy_over_polarisations_eV": 3.53, "polarisation_of_plasmon_and_onset": "across c", "lowest_plasmon_eV": 17.86, "interband_onset_eV": null, "reflectance_percent": {"450 nm": 57, "550 nm": 58, "633 nm": 58, "650 nm": 59}, "permittivity_at_633_nm": {"ε1": 0.83, "ε2": 28}, "interband_ε2": {"0.5 eV": 34, "0.75 eV": 45, "1 eV": 58, "1.25 eV": 44, "1.5 eV": 30, "2 eV": 28, "3 eV": 18, "5 eV": 8.8}, "colour_CIELAB": {"L*": 81, "a*": -1, "b*": 1, "C*": 1}, "sunlight_absorbed_by_an_opaque_piece_percent": 39, "daylight_through_a_10_nm_film_percent": 16, "width_of_hyperbolic_range_eV": 0.0, "absorption_of_a_small_sphere_in_water_um2_per_um3": {"400 to 700 nm": 12, "700 to 1350 nm": 3.9}, "mean_interband_ε2_from_800_to_2500_nm": 44}, "structure": {"cell": {"a": 4.012, "c": 5.752}, "sites": [["V", "1a", 0, 0, 0], ["Fe", "1b", 0, 0, 0.5], ["Fe", "1c", 0.5, 0.5, 0], ["Fe", "4i", 0, 0.5, 0.2508], ["Si", "1d", 0.5, 0.5, 0.5]], "relaxed_in": "r²SCAN", "starting_structure": "a calculated one from the Open Quantum Materials Database"}, "ground_state": {"method": "r²SCAN", "program": "dft", "energy_above_hull_meV_per_atom": 39, "magnetic_order": "ferrimagnetic"}, "notes_on_the_results": {"notes": ["The free electrons' plasma energy is 4.05 eV (4.3 across c and 3.5 along c). The plasmon is given for light polarised across c, where the crystal conducts best. That polarisation's ε₁ first rises through zero at 0.65 eV, but with an ε₂ of 49 that is too damped to count as a plasmon. The lowest zero that is sharp, or has little loss, is the plasmon at 17.86 eV. By axis, the lowest plasmons are: none under 8 eV (a zero at 0.65 eV is too damped) across c and 6.88 eV (a zero at 0.48 eV is too damped) along c.", "Up to 8 eV, the mean ε₂ of the transitions between bands has a local peak of 59 at 1.0 eV. For light polarised across c, the ε₂ of the transitions between bands is already over 1 at 0.3 eV, the lowest energy that is looked at, so no onset is given. A clear window, in which it stays under 1 just above the plasmon, is looked for only where the plasmon lies under 5 eV.", "At 633 nm, depending on the polarisation, it reflects 57% across c and 62% along c, a contrast of 5 points.", "The absorption of a small sphere of it in water has no strong, clear peak between 0.5 and 5 eV, but rises to 61 μm² per μm³ by 5 eV. The sphere's plasmon needs ε₁ near −3.5 and a small ε₂.", "From 6.88 eV to 7.31 eV, ε₁ is negative for one polarisation and positive for another, and that is the widest of several such stretches. But to count as hyperbolic it has to be larger in size than ε₂ in both, and no such range is 0.05 eV wide. Within that stretch it comes nearest at 7.01 eV, where ε is −0.96 + 5.4i across c and 0.81 + 4.5i along c."]}, "run_times": {"this_property": ["r²SCAN single point with independent-particle optics (8 atoms, 864 k-points, 132 bands, k·p interpolation between the k-points, spin-polarised): 2.6 min on 4 vCPUs (AMD EPYC)."]}}